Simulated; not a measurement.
{"formula": "TlSrCeCl6", "space_group": "P-31c", "property": "refractive index and optical absorption", "method": {"name": "r²SCAN+U by independent particles, moved to HSE06's gap, without excitons, local fields, phonons or spin–orbit coupling", "program": "dft", "known_error": "We have no test on magnets, and in our tests on 54 other crystals with direct gaps over 1.2 eV, it missed the refractive index measured below the gap by 3% on average."}, "notes": ["Spin–orbit coupling, which is left out, splits a partly filled f shell, and may change the gap and this spectrum markedly.", "The onsets share the error of HSE06's gap. We have no test on such magnets, and in our tests on 44 magnetic insulators of 3d metals HSE06 missed the measured gap by 0.7 eV on average.", "The remaining notes are on the crystal's structure and ground state.", "In our tests on UO₂, CeO₂ and CeF₃, the gap in r²SCAN+U was about 1 to 3 eV too narrow (against the measured gaps in Chen and Kaltsoyannis, J. Phys. Chem. C 126, 11426, 2022; Lukens et al., Chemical Science, 2023; and Itoh et al., Journal of Luminescence, 2009).", "r²SCAN+U can choose the wrong magnetic order, or give one to a crystal that really has none."], "caution": "Some of these results are doubtful; see the notes after them.", "values": {"refractive_index_at_long_wavelengths": 1.61, "electronic_permittivity": 2.6, "refractive_index_at_589_nm": 1.63, "refractive_index_at_589_nm_by_polarisation": {"across c": 1.64, "along c": 1.61}, "birefringence_at_long_wavelengths": 0.024, "birefringence_at_589_nm": 0.025, "abbe_number": 53, "onset_of_direct_absorption_at_1_per_μm_eV": 6.24, "onset_above_band_gap_eV": 1.4, "onset_of_direct_absorption_at_10_per_μm_eV": 7.9, "direct_absorption_at_589_nm_per_μm": 0, "efficiency_of_an_ideal_solar_cell_0.5_μm_thick_by_direct_absorption_percent": 0.0}, "structure": {"cell": {"a": 7.503, "c": 13.004}, "sites": [["Tl", "2b", 0, 0, 0], ["Sr", "2c", "1/3", "2/3", 0.25], ["Ce", "2d", "2/3", "1/3", 0.25], ["Cl", "12i", 0.0125, 0.3714, 0.6325]], "relaxed_in": "r²SCAN+U (U = 1 eV on Ce)", "starting_structure": "a calculated one from the Alexandria database"}, "ground_state": {"method": "r²SCAN+U", "program": "dft", "energy_above_hull_meV_per_atom": 60, "magnetic_order": "ferromagnetic", "kind_of_order_is_decided_in_this_method": false}, "notes_on_the_results": {"notes": ["Every transition is moved up by 2.68 eV, which makes the least direct gap 4.84 eV, as in HSE06. That is also its band gap, to within 0.02 eV.", "The transition across r²SCAN+U's least direct gap, at M, is forbidden or nearly so: its Kane energy 2|p|²/m is under 0.01 eV. No transition at that point up to 3.0 eV higher has a mean Kane energy of 1 eV.", "Direct absorption that is under 1 per μm, but can still matter in a thick piece, begins at the least direct gap of 4.84 eV.", "The polarisations' onsets lie close together: their spread, from where one reaches 1 per μm to where all do, is 0.07 eV.", "Up to 12 eV, the mean ε₂, smoothed by 0.1 eV, has 5 peaks, of which the lowest in energy and the most prominent are 0.18 at 6.5 eV, 2.5 at 8.2 eV, 5.2 at 9.1 eV and 3.2 at 11.0 eV.", "The shift exceeds the gap that it corrects, so the strength of the absorption near the edge is uncertain. Where that absorption is strong, the index is uncertain too, even at long wavelengths. In a magnet one shift for all transitions is crude, and those within an ion's own shell, which colour many such crystals, are missing. With Tl, spin–orbit coupling could lower the edge by anything from almost nothing to about 1.2 eV, and no value from this spectrum is corrected for that. If p, d or f levels of Tl form a band edge, spin–orbit coupling mixes them, which can brighten a weak or forbidden transition, though not one that parity forbids. r²SCAN+U misplaces the f levels of Ce, so the transitions from or to them are unreliable.", "The remaining notes are on the crystal's structure and ground state.", "The magnetic order is undecided, since the lowest states are too close to rank with confidence. The spins lie 7.5 Å or more apart and hardly couple, so they would be paramagnetic at all but the lowest temperatures."]}, "run_times": {"this_property": ["HSE06 single point with band energies (18 atoms, 18 k-points, bands at 2 k-points, spin-polarised): 7.2 min on 16 vCPUs (Intel Xeon).", "r²SCAN+U single point with independent-particle optics, 2 runs (18 atoms, 75 k-points, spin-polarised): 55 s (1 k-point for the optics, 71 empty bands) and 17 min (142 empty bands, k·p interpolation between the k-points) on 16 vCPUs (Intel Xeon).", "Together these used 6.8 vCPU-hours."]}}